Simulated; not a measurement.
{"defect": "interstitial O", "place": "0.1 Å into the orthorhombic HfO₂ from interface 1, orthorhombic HfO₂(100) under amorphous SiO₂", "stack": "orthorhombic HfO₂(100) on amorphous SiO₂", "series": ["interstitial O in a stack of orthorhombic HfO₂(100) on amorphous SiO₂, by its depth at interface 1, orthorhombic HfO₂(100) under amorphous SiO₂"], "model": "The clean cell has 261 atoms and is 11.3 × 11.3 Å in the plane. It repeats 13 Å of orthorhombic HfO₂ and 13 Å of amorphous SiO₂, with no vacuum. The periodic stack has 13 Å of orthorhombic HfO₂(100), at its own lattice, and 13 Å of amorphous SiO₂, with two abrupt interfaces and no hydrogen. The crystal's longest axis is normal to the interfaces, so it is polarised along them, and not across them. The glass was melted and quenched between the crystal's faces, with springs to keep the crystal whole, on the learned potential NEP89, and then annealed on the learned potential PET-MAD, while a restraint kept the layers from polarising along the normal. This one was chosen from 8 that r²SCAN relaxed, by their energies, gaps, built-in fields and odd coordinations. r²SCAN aged it by keeping whichever of 210 local disturbances lowered it, and relaxed its atoms and its period. It is one model of many possible local structures.", "method": "Plane-wave PAW DFT in our DFT code, with waves that fade out about a cutoff of 510 eV and end at 561, the one k-point (¼, ¼, ¼) and 0.01 eV of Gaussian smearing. The meta-GGA r²SCAN and the screened hybrid HSE06 each relaxed all the atoms, at a fixed lattice. The learned potential PET-MAD, which knows no charge, relaxed 76 starts near this site and proposed 32 forms. Rough neutral single points, and then the relaxed states' orbitals, suggested which charges could be stable with the Fermi level between about -0.6 and 6.9 eV on HSE06's scale below. No charge past ±4 was tried, nor past ±2 in a cell that differs from the clean one only by an O atom or an added H. r²SCAN relaxed the likeliest forms, and some that were built by rule, with the charge +2, +1, 0, −1 or −2. In each charge that it held, it also relaxed any new form among the lowest two that another learned potential found from those forms and 32 or more distortions. That search had two rounds, whose starts and forms are counted together, repeats included. The second had more and other distortions, and handed up to twice as many forms to r²SCAN. HSE06 relaxed the lowest of them and further starts, with the charge +2, +1, 0, −1 or −2. Each charge's lowest state was then solved again, in every functional, with a free spin and a search for lower electronic states. A charge counts only if it stays at the defect. Its periodic images are removed by this study's own solution of Komsa and Pasquarello's model, with a Gaussian charge and a fitted dipole between layers of calculated permittivity, lined up at the far atoms. As a check, HSE06 relaxed each state again in a cell of twice the area, without that search. A layer's band edges are calculated apart, in the same functional on a k-mesh, and lined up by the potential at its inner atoms. They are the bulk material's, and lack a thin layer's confinement, though a monolayer's are those of the lone sheet. A crystal's have r²SCAN's shift from spin–orbit coupling, which nothing else has, and a glass's lie in the tails of its bands. No energy has vibrations or temperature.", "known_errors": "Against 10 measured levels of dangling bonds at Si and SiC under SiO₂, HSE06 was 0.58 eV off on average (28% of the gap). That failed our check, as it did no better between like cases than predicting no change. On Si its +1/0 levels were on average 0.31 eV too low (28%), and its 0/−1 levels 0.13 eV too high (12%). On SiC those of a C adatom over a second-layer C, which may not be the measured centre, were 2.01 eV too high (62%). Against 46 measured levels of main-group defects in bulk crystals, placed in the middle of such stacks' channels, HSE06 gave a value for 43, and was 0.13 eV off on average (7% of the gap). That missed our marks, but beat predicting no change between like cases. Against 24 measured levels of transition metals placed likewise, HSE06 was 0.18 eV off on average (13% of the gap). That passed our check. Against 9 measured levels in insulators, which are less surely assigned, HSE06 gave a value for 7, and was 0.54 eV off on average (8% of the insulator's calculated gap), mostly too low. That missed our marks, but beat predicting no change between like cases. Against 36 measured valence offsets at insulators, HSE06 was 0.73 eV off on average (36% of their size), mostly too low. That missed our marks, but beat predicting no change between like cases. HSE06's isotropic hyperfine couplings were a median of 22% from 9 measured ones. That missed our marks, but beat predicting no change between like cases. This stack's HSE06 barrier for holes from orthorhombic HfO₂ into amorphous SiO₂, as a mean over its interfaces, is 0.52 eV (52%) under the median of 2 laboratories' measurements. A 4×4 k-mesh moved r²SCAN's formation energies of seven defects by up to 0.03 eV (about 1%) in a stack on Si that is 12 Å wide, and a Si vacancy's by 0.18 eV (about 5%) in one of 11 Å. The search for forms had one round unless the method says two, and it can miss a lower one, above all in a glass. After one round, a harder search put some charge over 0.1 eV lower in r²SCAN in 18 of 70 random defects, by 0.55 eV on average (19% of those formation energies) and up to 1.3. After two, a third round did so in 8 of 50 others, by 0.47 eV on average (23% of those formation energies) and up to 1.0. A state with fewer than two unpaired electrons had our DFT code's light search for lower electronic states, and its standard one lowered none of 180 such states. In 139 defects, VASP's r²SCAN levels on the same structures differed by 0.02 eV on average (0.8% of the first layer's HSE06 gap).", "conventions": "Edges, levels and orbitals count from each functional's own valence edge of orthorhombic HfO₂, where that layer comes nearest to the defect. A formation energy has the Fermi level there, and exchanges atoms with O₂ molecules. Atoms keep their numbers in the clean stack. The near atoms' places count from the defect's centre, with z across the layers. Each is at its periodic image nearest that, so a bond may cross the cell's edge. An IAO charge is an atom's charge in our DFT code's intrinsic atomic orbitals. A distortion includes any shift of whole layers against each other, which so small a cell can exaggerate.", "band_edges_eV": {"HSE06": {"orthorhombic HfO₂": {"valence": 0.0, "conduction": 6.03}, "amorphous SiO₂": {"valence": -0.56, "conduction": 6.91}}, "HISS": {"orthorhombic HfO₂": {"valence": 0.0, "conduction": 6.91}, "amorphous SiO₂": {"valence": -0.6, "conduction": 7.94}}, "TASK": {"orthorhombic HfO₂": {"valence": 0.0, "conduction": 5.81}, "amorphous SiO₂": {"valence": -0.56, "conduction": 7.94}}, "r²SCAN": {"orthorhombic HfO₂": {"valence": 0.0, "conduction": 4.89}, "amorphous SiO₂": {"valence": -0.49, "conduction": 5.87}}, "G₀W₀ from HSE06, in the bulk crystal, on HSE06's scale, with no like correction to the defect's levels": {"known_error": "G₀W₀'s edges aren't shown to be better than the hybrids'. It has no vertex terms or vibrations, its gap of Si is 1.41 eV, or 26% over the 1.12 measured at room temperature, and a start from r²SCAN made seven crystals' gaps 6 to 15% narrower.", "orthorhombic HfO₂": {"valence": -0.82, "conduction": 6.08}}}, "lowest held charges as the Fermi level rises through the gap of orthorhombic HfO₂": {"HSE06": ["+1", "0", "−2"], "HISS": ["+1", "0", "−2"], "TASK": ["+1", "−2"], "r²SCAN": ["+1", "0", "−2"]}, "charge_transition_levels": [{"charges": "+1/0", "eV": {"HSE06": 1.75, "HISS": 2.29, "TASK": 1.38, "r²SCAN": 1.0}, "against orthorhombic HfO₂": {"in the gap": ["HSE06", "HISS", "TASK", "r²SCAN"]}, "in_HSE06": {"both_charges_can_be_the_lowest": true, "mass_weighted_distortion_angstrom_root_u": 16.1, "note": "The two charges differ in their bonds, so the distortion and any relaxation energy include that rebonding, which may have a barrier.", "from the edges of orthorhombic HfO₂, eV": {"over_valence": 1.75, "under_conduction": 4.28}, "from the edges of amorphous SiO₂, eV": {"over_valence": 2.31, "under_conduction": 5.16}, "at the fixed atoms of charge +1": {"vertical_level_eV": 3.78, "relaxation_energy_eV": 2.03}, "eV in a cell of twice the area": 1.76}}, {"charges": "0/−1", "eV": {"HSE06": 2.81, "HISS": 3.44, "TASK": 1.74, "r²SCAN": 1.73}, "against orthorhombic HfO₂": {"in the gap": ["HSE06", "HISS", "TASK", "r²SCAN"]}, "in_HSE06": {"both_charges_can_be_the_lowest": false, "mass_weighted_distortion_angstrom_root_u": 14.2, "note": "The two charges differ in their bonds, so the distortion and any relaxation energy include that rebonding, which may have a barrier.", "from the edges of orthorhombic HfO₂, eV": {"over_valence": 2.81, "under_conduction": 3.22}, "from the edges of amorphous SiO₂, eV": {"over_valence": 3.37, "under_conduction": 4.1}, "eV in a cell of twice the area": 2.8}}, {"charges": "0/−2", "eV": {"HSE06": 2.17, "HISS": 2.8, "TASK": 1.17, "r²SCAN": 1.27}, "against orthorhombic HfO₂": {"in the gap": ["HSE06", "HISS", "TASK", "r²SCAN"]}, "in_HSE06": {"both_charges_can_be_the_lowest": true, "mass_weighted_distortion_angstrom_root_u": 15.6, "note": "The two charges differ in their bonds, so the distortion and any relaxation energy include that rebonding, which may have a barrier.", "from the edges of orthorhombic HfO₂, eV": {"over_valence": 2.17, "under_conduction": 3.86}, "from the edges of amorphous SiO₂, eV": {"over_valence": 2.73, "under_conduction": 4.74}, "eV in a cell of twice the area": 2.15}}, {"charges": "−1/−2", "eV": {"HSE06": 1.53, "HISS": 2.17, "TASK": 0.6, "r²SCAN": 0.81}, "against orthorhombic HfO₂": {"in the gap": ["HSE06", "HISS", "TASK", "r²SCAN"]}, "in_HSE06": {"both_charges_can_be_the_lowest": false, "mass_weighted_distortion_angstrom_root_u": 6.1, "note": "The two charges differ in their bonds, so the distortion and any relaxation energy include that rebonding, which may have a barrier.", "from the edges of orthorhombic HfO₂, eV": {"over_valence": 1.53, "under_conduction": 4.5}, "from the edges of amorphous SiO₂, eV": {"over_valence": 2.09, "under_conduction": 5.38}, "at the fixed atoms of charge −1": {"vertical_level_eV": 3.93, "relaxation_energy_eV": 2.4}, "eV in a cell of twice the area": 1.51}}], "U = E(q+1) + E(q−1) − 2E(q), in eV, by q": {"0": {"HSE06": 1.06, "HISS": 1.15, "TASK": 0.36, "r²SCAN": 0.73}, "−1": {"HSE06": -1.27, "HISS": -1.28, "TASK": -1.14, "r²SCAN": -0.91}}, "charge_states": [{"charge": "+1", "formation_energy_eV": {"HSE06": -0.81, "HISS": -1.44, "r²SCAN": -0.13}, "in_HSE06": {"net_spin_moment_mu_B": 1, "atoms": [{"atom": "O262", "bonds_angstrom": {"O243": 1.308, "Hf46": 2.292}, "bond_angles_degrees": [68.2], "iao_charge": -0.09}, {"atom": "O243", "bonds_angstrom": {"O262": 1.308, "Hf46": 2.178, "Hf42": 2.219}, "bond_angles_degrees": [77.8, 122.1, 130.6], "iao_charge": -0.26, "iao_charge_in_the_clean_stack": -0.71}, {"atom": "Hf46", "bonds_angstrom": {"O117": 2.019, "O121": 2.021, "O233": 2.042, "O225": 2.103, "O243": 2.178, "O103": 2.229, "O262": 2.292}, "iao_charge": 1.56, "iao_charge_in_the_clean_stack": 1.56}, {"atom": "O98", "bonds_angstrom": {"Hf31": 2.111, "Hf37": 2.123, "Hf42": 2.199}, "bond_angles_degrees": [104.7, 123.3, 129.5], "iao_charge": -0.81, "iao_charge_in_the_clean_stack": -0.8}], "new_bonds_angstrom": {"Hf46–O262": 2.29, "O243–O262": 1.31}, "broken_bonds_angstrom": {"Hf46–O98": 2.85}, "largest_move_of_a_host_atom_angstrom": {"within 5 Å": 0.34, "beyond": 0.16}, "hirshfeld_spins": {"O262": 0.63, "O243": 0.31}, "hyperfine_couplings_MHz": [{"atom": "O262", "isotope": "O-17", "isotropic": -49.6, "principal_values": [-281.1, 63.5, 68.9]}, {"atom": "O243", "isotope": "O-17", "isotropic": -36.8, "principal_values": [-155.7, 20.1, 25.0]}, {"atom": "Hf42", "isotope": "Hf-177", "isotropic": 6.1, "principal_values": [3.9, 4.3, 10.1]}, {"atom": "O98", "isotope": "O-17", "isotropic": -2.7, "principal_values": [-6.2, -1.0, -0.8]}], "localised_orbitals": [{"eV": 2.96, "spin": "down", "filling": 0.0, "share_on_the_near_atoms": 0.97, "largest_shares": {"O262": 0.6, "O243": 0.3}}], "included_correction_for_periodic_images_eV": 0.05, "near_atoms_angstrom": {"O241": [-0.01, 0.33, 0.39], "Hf48": [-1.59, -0.41, -0.72], "Si165": [0.33, 1.68, 1.32], "Hf41": [1.53, 0.78, -1.32], "O107": [-0.2, 0.2, -2.41], "O197": [-1.34, -2.24, 0.23], "O190": [1.29, 2.32, 0.15], "O121": [1.62, -1.32, -1.66], "O145": [-2.87, 0.0, 0.79], "O262": [1.35, -2.76, 0.65], "O147": [-1.12, 2.87, -0.67], "O239": [-1.0, 2.53, 1.78], "O213": [1.22, 1.52, 2.65], "O118": [-1.41, -2.01, -2.27], "O214": [3.36, 0.48, -0.31], "O128": [-2.86, 0.81, -1.78], "O120": [0.89, 2.46, -2.43], "O243": [0.94, -3.66, -0.21], "Hf37": [0.4, -1.58, -3.49], "Hf42": [-0.98, -3.83, -1.31], "Hf46": [2.76, -2.91, -1.15], "O98": [0.58, -3.59, -2.85], "O233": [4.23, -1.96, -0.11], "O103": [4.31, -2.25, -2.61], "O225": [3.39, -4.48, 0.11], "O117": [3.09, -4.42, -2.45], "Hf31": [1.62, -5.07, -3.94]}}, "change of HSE06's formation energy in a cell of twice the area, eV": 0.0, "higher_forms_without_the_electronic_search": {"r²SCAN": [{"eV_higher": 0.26, "net_spin_moment_mu_B": 1, "new_bonds_angstrom": {"Hf42–O262": 2.27, "Hf46–O262": 2.18, "O243–O262": 1.33}, "broken_bonds_angstrom": {"Hf46–O243": 3.02}}]}}, {"charge": "0", "formation_energy_eV": {"HSE06": 0.94, "HISS": 0.85, "r²SCAN": 0.87}, "in_HSE06": {"net_spin_moment_mu_B": 0, "atoms": [{"atom": "O262", "bonds_angstrom": {"O241": 1.42, "Hf48": 2.034, "Hf41": 2.162}, "bond_angles_degrees": [113.9, 121.8, 122.6], "iao_charge": -0.38}, {"atom": "Hf41", "bonds_angstrom": {"O214": 2.088, "O120": 2.091, "O121": 2.1, "O92": 2.11, "O107": 2.152, "O262": 2.162, "O190": 2.176}, "iao_charge": 1.57, "iao_charge_in_the_clean_stack": 1.56}, {"atom": "O241", "bonds_angstrom": {"O262": 1.42, "Si165": 1.679}, "bond_angles_degrees": [104.8], "iao_charge": -0.45, "iao_charge_in_the_clean_stack": -0.83}, {"atom": "Hf48", "bonds_angstrom": {"O262": 2.034, "O128": 2.036, "O145": 2.05, "O197": 2.066, "O118": 2.113, "O107": 2.29}, "iao_charge": 1.63, "iao_charge_in_the_clean_stack": 1.65}], "new_bonds_angstrom": {"Hf41–O262": 2.16, "Hf48–O262": 2.03, "O241–O262": 1.42}, "broken_bonds_angstrom": {"Hf41–O241": 3.15, "Hf48–O241": 3.04}, "largest_move_of_a_host_atom_angstrom": {"within 5 Å": 1.04, "beyond": 0.51}, "included_correction_for_periodic_images_eV": 0.0, "near_atoms_angstrom": {"O262": [0.0, 0.0, 0.0], "O241": [0.1, 0.19, 1.4], "Hf48": [-1.74, -0.55, -0.91], "Hf41": [1.5, 0.75, -1.36], "Si165": [0.39, 1.83, 1.6], "O107": [-0.24, 0.16, -2.49], "O190": [1.17, 2.21, 0.21], "O197": [-1.47, -2.26, 0.22], "O121": [1.69, -1.3, -1.8], "O145": [-2.96, -0.08, 0.66], "O147": [-1.16, 2.85, -0.62], "O214": [3.32, 0.5, -0.36], "O118": [-1.35, -2.09, -2.29], "O239": [-1.01, 2.64, 1.9], "O128": [-2.89, 0.85, -1.84], "O120": [0.87, 2.43, -2.42], "O213": [1.33, 1.92, 2.87], "O92": [2.78, 0.85, -3.04]}}, "change of HSE06's formation energy in a cell of twice the area, eV": 0.01, "higher_forms_without_the_electronic_search": {"HSE06": [{"eV_higher": 0.09, "net_spin_moment_mu_B": 0, "new_bonds_angstrom": {"Hf41–O262": 2.18, "Hf48–O262": 2.15, "O241–O262": 1.45}, "broken_bonds_angstrom": {"Hf41–O241": 3.18}}], "r²SCAN": [{"eV_higher": 0.09, "net_spin_moment_mu_B": 0, "new_bonds_angstrom": {"Hf42–O262": 2.23, "Hf46–O262": 2.05, "O243–O262": 1.48}}, {"eV_higher": 0.22, "net_spin_moment_mu_B": 0, "new_bonds_angstrom": {"Hf41–O262": 2.2, "Hf46–O262": 2.22, "O121–O262": 1.5}}, {"eV_higher": 0.27, "net_spin_moment_mu_B": 0, "new_bonds_angstrom": {"Hf46–O262": 2.03, "O243–O262": 1.48}, "broken_bonds_angstrom": {"Hf46–O98": 2.89}}, {"eV_higher": 0.86, "net_spin_moment_mu_B": 0, "new_bonds_angstrom": {"Hf46–O262": 2.31, "O121–O262": 1.5, "Si169–O262": 1.87}, "broken_bonds_angstrom": {"Hf37–O121": 2.86}}, {"eV_higher": 1.22, "net_spin_moment_mu_B": 0, "new_bonds_angstrom": {"Si169–O262": 1.65, "O214–O262": 1.47}, "broken_bonds_angstrom": {"Si169–O214": 2.23}}]}}, {"charge": "−1", "formation_energy_eV": {"HSE06": 3.75, "HISS": 4.3, "r²SCAN": 2.59}, "in_HSE06": {"net_spin_moment_mu_B": 1, "atoms": [{"atom": "O262", "bonds_angstrom": {"Si169": 1.777, "Hf46": 2.298}, "bond_angles_degrees": [95.8], "iao_charge": -0.51}], "new_bonds_angstrom": {"Hf46–O262": 2.3, "Si169–O262": 1.78}, "largest_move_of_a_host_atom_angstrom": {"within 5 Å": 0.39, "beyond": 0.16}, "hirshfeld_spins": {"O262": 0.79}, "hyperfine_couplings_MHz": [{"atom": "O262", "isotope": "O-17", "isotropic": -42.9, "principal_values": [-305.3, 87.2, 89.4]}, {"atom": "O121", "isotope": "O-17", "isotropic": -32.9, "principal_values": [-66.8, -16.2, -15.8]}, {"atom": "Si169", "isotope": "Si-29", "isotropic": 23.1, "principal_values": [21.9, 23.6, 23.7]}, {"atom": "O254", "isotope": "O-17", "isotropic": -4.0, "principal_values": [-23.5, 5.7, 5.8]}], "localised_orbitals": [{"eV": 3.31, "spin": "down", "filling": 0.0, "share_on_the_near_atoms": 0.96, "largest_shares": {"O262": 0.74}}], "included_correction_for_periodic_images_eV": 0.05, "near_atoms_angstrom": {"O241": [-0.13, 0.36, 0.36], "Hf48": [-1.64, -0.43, -0.76], "Si165": [0.27, 1.67, 1.3], "Hf41": [1.51, 0.79, -1.34], "O107": [-0.21, 0.23, -2.45], "O262": [2.1, -1.4, 0.61], "O190": [1.26, 2.3, 0.16], "O197": [-1.4, -2.22, 0.24], "O121": [1.63, -1.29, -1.73], "O145": [-3.04, -0.16, 0.67], "O147": [-1.14, 2.89, -0.67], "O213": [1.16, 1.49, 2.64], "O239": [-1.06, 2.52, 1.79], "O118": [-1.34, -2.0, -2.25], "O214": [3.34, 0.49, -0.39], "O128": [-2.85, 0.87, -1.8], "O120": [0.89, 2.5, -2.42], "Si169": [3.77, -0.78, 0.54], "Hf46": [2.41, -3.05, -0.97]}}, "change of HSE06's formation energy in a cell of twice the area, eV": 0.01, "higher_forms_without_the_electronic_search": {"r²SCAN": [{"eV_higher": 0.05, "net_spin_moment_mu_B": 1, "new_bonds_angstrom": {"Hf46–O262": 2.29, "Si169–O262": 1.76}}, {"eV_higher": 0.12, "net_spin_moment_mu_B": 1, "new_bonds_angstrom": {"Hf41–O262": 2.04, "Hf48–O262": 2.1, "Hf49–O250": 2.57}, "broken_bonds_angstrom": {"Hf41–O241": 3.4}}, {"eV_higher": 0.39, "net_spin_moment_mu_B": 1, "new_bonds_angstrom": {"Hf35–O121": 2.38, "Hf41–O262": 2.13, "Hf46–O262": 2.19}, "broken_bonds_angstrom": {"Hf46–O103": 3.0}}, {"eV_higher": 0.47, "net_spin_moment_mu_B": 1, "new_bonds_angstrom": {"Hf41–O262": 2.0, "Hf48–O262": 1.9}, "broken_bonds_angstrom": {"Hf41–O241": 3.45, "Hf48–O241": 3.65}}]}}, {"charge": "−2", "formation_energy_eV": {"HSE06": 5.28, "HISS": 6.46, "r²SCAN": 3.4}, "in_HSE06": {"net_spin_moment_mu_B": 0, "atoms": [{"atom": "O262", "bonds_angstrom": {"Si169": 1.592, "Hf46": 2.054}, "bond_angles_degrees": [97.5], "iao_charge": -0.89}, {"atom": "Hf46", "bonds_angstrom": {"O243": 1.928, "O262": 2.054, "O121": 2.09, "O225": 2.11, "O117": 2.175, "O233": 2.208}, "iao_charge": 1.56, "iao_charge_in_the_clean_stack": 1.56}, {"atom": "O98", "bonds_angstrom": {"Hf31": 2.038, "Hf37": 2.096, "Hf42": 2.256}, "bond_angles_degrees": [105.9, 126.3, 127.8], "iao_charge": -0.79, "iao_charge_in_the_clean_stack": -0.8}, {"atom": "O103", "bonds_angstrom": {"Hf40": 2.003, "Hf35": 2.021, "Hf44": 2.127}, "bond_angles_degrees": [108.0, 115.0, 120.8], "iao_charge": -0.73, "iao_charge_in_the_clean_stack": -0.76}, {"atom": "Si169", "bonds_angstrom": {"O262": 1.592, "O254": 1.598, "O233": 1.628, "O214": 1.643}, "bond_angles_degrees": [97.9, 106.7, 111.3, 111.9, 113.3, 114.5], "iao_charge": 1.74, "iao_charge_in_the_clean_stack": 1.78}, {"atom": "O242", "bonds_angstrom": {"Si154": 1.636, "Hf44": 2.168, "Hf50": 2.264}, "bond_angles_degrees": [108.3, 123.4, 124.7], "iao_charge": -0.87, "iao_charge_in_the_clean_stack": -0.87}], "new_bonds_angstrom": {"Hf46–O262": 2.05, "Si169–O262": 1.59}, "broken_bonds_angstrom": {"Hf46–O98": 2.9, "Hf46–O103": 2.97, "Si169–O242": 2.76}, "largest_move_of_a_host_atom_angstrom": {"within 5 Å": 0.76, "beyond": 0.21}, "localised_orbitals": [{"eV": 0.63, "spin": "both", "filling": 1.0, "share_on_the_near_atoms": 0.45, "largest_shares": {"O262": 0.26, "O199": 0.21, "O121": 0.06, "O130": 0.04}}, {"eV": 0.65, "spin": "both", "filling": 1.0, "share_on_the_near_atoms": 0.41, "largest_shares": {"O262": 0.21, "O135": 0.13, "O199": 0.11, "O121": 0.07}}], "included_correction_for_periodic_images_eV": 0.19, "near_atoms_angstrom": {"O241": [-0.03, 0.32, 0.34], "Hf48": [-1.6, -0.45, -0.74], "Si165": [0.32, 1.64, 1.29], "Hf41": [1.49, 0.74, -1.36], "O107": [-0.24, 0.22, -2.45], "O197": [-1.33, -2.26, 0.22], "O190": [1.27, 2.3, 0.14], "O262": [2.0, -1.73, 0.71], "O121": [1.59, -1.34, -1.85], "O145": [-2.79, -0.05, 0.8], "O147": [-1.15, 2.84, -0.66], "O239": [-1.02, 2.47, 1.8], "O213": [1.22, 1.51, 2.64], "O214": [3.26, 0.41, -0.29], "O118": [-1.39, -2.02, -2.28], "O128": [-2.88, 0.81, -1.77], "Si169": [3.37, -0.94, 0.64], "O120": [0.87, 2.48, -2.42], "Hf37": [0.39, -1.59, -3.51], "Hf46": [2.34, -3.02, -0.85], "Hf42": [-0.9, -3.89, -1.25], "O243": [0.82, -4.1, -0.38], "Si154": [-4.28, 0.03, 1.4], "O254": [3.98, -0.69, 2.1], "O233": [4.22, -2.03, -0.22], "O98": [0.5, -3.62, -3.0], "Hf50": [4.96, 1.65, -0.88], "O242": [-5.31, -0.11, 0.13], "Hf35": [3.95, -0.6, -3.89], "O225": [3.42, -4.51, 0.18], "O103": [4.47, -2.19, -2.75], "Hf44": [-5.33, -1.78, -1.26], "O117": [3.08, -4.34, -2.41], "Hf31": [1.65, -5.03, -3.91], "Hf40": [4.92, -3.95, -3.59]}}, "change of HSE06's formation energy in a cell of twice the area, eV": -0.02, "higher_forms_without_the_electronic_search": {"r²SCAN": [{"eV_higher": 0.81, "net_spin_moment_mu_B": 0, "new_bonds_angstrom": {"Hf31–O130": 2.47, "Hf35–O121": 2.61, "Hf41–O262": 1.93, "Hf42–O199": 2.21, "Hf48–O262": 1.95, "Hf49–O250": 2.3, "O145–Si175": 1.99}, "broken_bonds_angstrom": {"Hf41–O241": 3.7, "Hf42–O98": 2.88, "Hf48–O118": 2.85, "Hf49–O115": 2.86}}]}}], "to_add_to_HSE06's_formation_energies_eV": {"with O from orthorhombic HfO₂ that is in equilibrium with the element Hf": 5.42}, "charges_tried_and_not_held": {"HSE06": {"+2": "the charge or a change of bonds went elsewhere in the stack"}, "r²SCAN": {"+2": "a hole lay in the stack's own filled states, wholly or in part"}}, "agreement_of_the_functionals": {"formation_energies_of_one_sign": "4 of 4"}, "run_times": ["r²SCAN relaxation in our DFT code (261 atoms): 95 s on 16 vCPUs (AMD EPYC).", "search of the defect's forms with the learned potential PET-MAD, 2 runs (262 atoms): 255 to 399 s each on 16 vCPUs (Intel Xeon).", "r²SCAN single point with a search for lower states in our DFT code (261 atoms): 261 s on 16 vCPUs (AMD EPYC).", "r²SCAN rough single points on the proposed forms in our DFT code, 5 runs (262 atoms): 266 to 361 s each on 16 vCPUs (AMD EPYC 9755, Intel Xeon 6975P-C).", "r²SCAN relaxation in our DFT code, 26 runs (261 to 262 atoms): 13 to 49 s each on one H100.", "relaxations with a learned potential, and not DFT, 7 runs (262 atoms): 9 to 22 s each on one shared H100.", "r²SCAN single point with a search for lower states in our DFT code, 5 runs (262 atoms): 17 to 18 s each on one H100.", "HSE06 relaxation in our DFT code (261 atoms): 481 s on 32 vCPUs (AMD EPYC).", "HSE06 single point with a search for lower states in our DFT code (261 atoms): 63 s on one H200.", "HSE06 relaxation in our DFT code, 11 runs (262 to 523 atoms): 21 to 181 s each on one H100.", "HSE06 single point with a search for lower states in our DFT code, 6 runs (262 atoms): 59 to 69 s each on one H100.", "HISS single point with a search for lower states in our DFT code, 4 runs (262 atoms): 77 to 88 s each on one H100.", "HISS single point with a search for lower states in our DFT code (261 atoms): 75 s on one H200.", "TASK single point with a search for lower states in our DFT code, 4 runs (262 atoms): 18 s each on one H100.", "TASK single point with a search for lower states in our DFT code (261 atoms): 414 s on 16 vCPUs (AMD EPYC).", "HSE06 relaxation in our DFT code (522 atoms): 42 s on one H200."]}